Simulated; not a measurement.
{"formula": "Tl2CoBr4", "space_group": "P2_1/m", "property": "relaxed structure and formation energy", "method": {"name": "r²SCAN+U+rVV10 (U = 2.3 eV on Co)", "program": "our DFT code", "known_error": "On oxides and halides with a U in our tests, it missed measured formation enthalpies by 0.03 eV per atom and volumes by 2% on average. Its competing phases and elements may have used any of our builds. Put on one zero, their energies agreed within 0.13 meV per atom in nine of ten, but about one magnetic run in fifty ended in another state."}, "notes": ["A learned potential took the relaxation's first steps, and DFT finished it. No distortion of lower symmetry was looked for, except any that an order of spins or orbitals brings, so the crystal may be unstable against one.", "The values with spin–orbit coupling rest on a further run, with no atom moved and the spins started along c. All the others leave it out. In our tests on six compounds, our DFT code and VASP differed by 0.01 eV per atom on average in the coupling's effect on the formation energy.", "The hull is built from a list of measured and predicted phases of these elements, in the same method. Most of those were relaxed by a learned potential and then loosely by DFT, which in a few left the potential's cell as it was.", "The energies of the metals with a U, and of O₂, F₂ and Cl₂, each have a shift that is fitted to measured formation enthalpies.", "A label such as Tl1 counts that element's sites, in the structure's order.", "The formation energy is relative to hcp Tl, Co's fitted energy and solid Br₂.", "Our list of phases has no other structure of this formula, so none was compared.", "Its gap is called direct or indirect in the zone of the magnetic cell, which is twice as large as the crystal's primitive cell and folds its bands.", "In our tests on five chlorides and bromides, the gap in r²SCAN with a U was up to 1.5 eV too narrow.", "r²SCAN+U+rVV10 can choose the wrong magnetic order, or give one to a crystal that really has none."], "caution": "Some of these results are doubtful; see the notes after them.", "structure": {"cell": {"a": 6.924, "b": 7.269, "c": 9.39, "beta": 109.81}, "sites": [["Tl", "2e", 0.1972, 0.25, 0.0361], ["Tl", "2e", 0.2923, 0.25, 0.585], ["Co", "2e", 0.7993, 0.25, 0.2159], ["Br", "2e", 0.5697, 0.25, 0.3579], ["Br", "2e", 0.6254, 0.25, 0.9449], ["Br", "4f", -0.0288, 0.4921, 0.7147]], "relaxed_in": "r²SCAN+U+rVV10 (U = 2.3 eV on Co)", "before_relaxation": {"source": "a calculated one, made by putting other elements into a structure from the Materials Project or the Crystallography Open Database and relaxing it with the learned potential PET-OMat", "space_group": "P2_1/m", "cell": {"a": 7.462, "b": 7.645, "c": 9.226, "beta": 108.31}, "sites": [["Tl", "2e", 0.2224, 0.25, 0.0488], ["Tl", "2e", 0.2639, 0.25, 0.5703], ["Co", "2e", 0.7799, 0.25, 0.2048], ["Br", "2e", 0.58, 0.25, 0.3633], ["Br", "2e", 0.6074, 0.25, 0.9377], ["Br", "4f", 0.0096, 0.5033, 0.733]]}}, "values": {"formation_energy_eV_per_atom": -0.831, "energy_above_hull_meV_per_atom": 6, "band_gap_eV": 2.82, "gap_is_direct": false, "least_direct_gap_eV": 2.91, "density_g_per_cm3": 5.88, "volume_Å3_per_atom": 31.76, "magnetic_order": "antiferromagnetic", "kind_of_order_is_decided_in_this_method": true, "net_moment_μB_per_formula_unit": 0.0, "formation_energy_with_spin_orbit_eV_per_atom": -0.778, "band_gap_with_spin_orbit_eV": 2.76, "dimensions_of_bonding": 3, "is_polar": false, "nearest_neighbours_Å": {"Co–Br": 2.4, "Tl–Br": 3.24}, "neighbours": {"Tl1": "9 Br at 3.24 to 3.82 Å and 1 Co at 3.69 Å", "Tl2": "8 Br at 3.32 to 3.75 Å", "Co": "4 Br (3 at 2.40 and 1 at 2.42 Å) [CoBr₄ tetrahedron, angles 103 to 113°]", "Br1": "1 Co at 2.40 Å and 4 Tl (1 at 3.24, 1 at 3.32 and 2 at 3.75 Å)", "Br2": "1 Co at 2.42 Å and 5 Tl at 3.35 to 3.82 Å", "Br3": "1 Co at 2.40 Å and 4 Tl at 3.36 to 3.49 Å"}, "lowest_mixture_of_other_formulas": [{"formula": "Tl3CoBr5", "space_group": "I4/mcm", "share_of_atoms": 0.857, "formation_energy_eV_per_atom": -0.864, "structure_is_by_analogy": true}, {"formula": "CoBr2", "space_group": "P-3m1", "share_of_atoms": 0.143, "formation_energy_eV_per_atom": -0.679, "structure_is_from": "the Materials Project"}], "energy_above_that_mixture_meV_per_atom": 6}, "notes_on_the_results": {"notes": ["Through its 9 Br, Tl1 shares faces with 4 Tl and 1 Co, edges with 4 Tl and 3 Co, and corners with 9 Tl. Through its 8 Br, Tl2 shares faces with 2 Tl, edges with 6 Tl and 3 Co, and corners with 7 Tl and 2 Co. Through its 4 Br, Co shares a face with 1 Tl, edges with 6 Tl, and corners with 2 Tl.", "Occupations of the d shells' natural orbitals, out of 1 for each spin, with U = 2.3 eV on Co: Co, majority 1.00 × 5 and minority 0.99 × 2, 0.13, 0.12 × 2.", "The electrons with a U may settle in several states, and this is the lowest that a search found in this cell."]}, "run_times": {"relaxation_and_ground_state": ["Our DFT code, r²SCAN+U+rVV10 single point, 18 runs (spin-polarised): from 7 s (14 atoms, 3×3×3 k-mesh) to 26 s (14 atoms, 60 k-points, light settings) on 16 vCPUs, summing to 3.6 min.", "Our DFT code, r²SCAN+U+rVV10 single point, 6 runs (14 atoms, 24 k-points): from 10 s (light settings) to 22 s (spin-polarised, light settings) on 4 vCPUs (AMD EPYC), summing to 95 s.", "Our DFT code, r²SCAN+U+rVV10 search for the lowest filling of the orbitals (14 atoms, 6 k-points, spin-polarised, light settings): 2.0 min on 4 vCPUs (AMD EPYC).", "Our DFT code, r²SCAN+U+rVV10 search for the lowest filling of the orbitals (28 atoms, 5 k-points, spin-polarised, light settings): 28 s on 16 vCPUs (AMD EPYC).", "Our DFT code, r²SCAN+U+rVV10 relaxation, 4 runs (spin-polarised): from 20 s (14 atoms, 24 k-points, 5 steps) to 34 s (28 atoms, 45 k-points, 2 steps) on 16 vCPUs (AMD EPYC), summing to 95 s.", "Our DFT code, r²SCAN+U+rVV10 single point with band energies, 4 runs (28 atoms, spin-polarised): from 20 s (9 k-points, bands at 13 k-points) to 2.2 min (45 k-points, bands at 78 k-points) on 16 vCPUs (AMD EPYC), summing to 4.6 min.", "Our DFT code, r²SCAN+U+rVV10+SOC single point with band energies (28 atoms, 9 k-points, bands at 13 k-points): 64 s on 16 vCPUs (AMD EPYC).", "Together these used 3.3 vCPU-hours."]}}